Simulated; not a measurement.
{"formula": "Y", "space_group": "P6_3/mmc", "property": "relaxed structure and ground state", "method": {"name": "r²SCAN0", "program": "dft", "in_general": "The crystal is relaxed with density functional theory in a plane-wave PAW code, using r²SCAN0, a hybrid of r²SCAN with a quarter of exact exchange, with spin. DFT starts from a learned potential's guess (PET-MAD or PET-OMat) where that lies near the starting structure, and from the starting structure too where the guess goes far. A few collinear magnetic orders are tried wherever a moment survives, and the relaxation keeps the starting symmetry unless such an order lowers it. All this is at 0 K, for perfectly ordered crystals, without zero-point energy, spin–orbit coupling, a Hubbard U or long-range dispersion forces. Here r²SCAN relaxes each crystal first and searches its magnetic orders. r²SCAN0 then relaxes it again on a coarser k-mesh, and its energy is corrected to the usual mesh by the change that r²SCAN shows between the two. In HSE06, where we tested it, that leaves an error of about 2 meV per atom in an insulator, and up to 20 in a metal. Where both functionals give a crystal no moments and a gap of over 0.15 eV, and r²SCAN shows that the coarser mesh displaces its structure, that is corrected in the same way.", "caveats": ["In a magnetic alloy or element, r²SCAN0 has several states of the d orbitals, and one of lower symmetry may lie below this one. In our tests in HSE06 one did in four of eight such metals, by 0.04 to 0.21 eV per atom. Opposed spins can themselves lower the symmetry and reach such a state, so the difference between the two orders may be off by as much."]}, "notes": ["In a magnetic alloy or element, r²SCAN0 has several states of the d orbitals, and one of lower symmetry may lie below this one. In our tests in HSE06 one did in four of eight such metals, by 0.04 to 0.21 eV per atom. Opposed spins can themselves lower the symmetry and reach such a state, so the difference between the two orders may be off by as much.", "r²SCAN0 began from r²SCAN's result, and ran on a coarser k-mesh. Its energy is corrected to the usual mesh by the change that r²SCAN shows between the two, which in a metal leaves it uncertain by 5 to 20 meV per atom."], "structure": {"cell": {"a": 3.645, "c": 5.918}, "sites": [["Y", "2c", "1/3", "2/3", 0.25]], "relaxed_in": "r²SCAN0", "starting_structure": "a measured one from the Crystallography Open Database", "before_relaxation": {"space_group": "P6_3/mmc", "cell": {"a": 3.651, "c": 5.747}, "sites": [["Y", "2c", "1/3", "2/3", 0.25]]}}, "values": {"volume_Å3_per_atom": 34.04, "density_g_per_cm3": 4.34, "formation_energy_eV_per_atom": 0.0, "band_gap_eV": 0.0, "magnetic_order": "antiferromagnetic", "net_spin_moment_μB_per_formula_unit": 0.0, "largest_atomic_spin_moment_μB": 0.41}, "measured": ["Measured at an unlisted temperature: a = 3.647 Å and c = 5.731 Å (Spedding et al., Acta Crystallographica, 1956; COD 9010984). The relaxed volume is 3.1% larger.", "The calculation began from the structure of COD 1539818 (Journal of Nuclear Materials 2, 209, 1960)."], "notes_on_the_results": {"notes": ["Relaxed Y: space group P6_3/mmc, 2 atoms in the primitive cell, 34.04 Å³ per atom, 4.34 g/cm³", "Neighbours: Y has 12 Y (6 at 3.63 and 6 at 3.64 Å) [anticuboctahedron].", "Formation energy: 0.000 eV per atom, from hcp Y (space group P6_3/mmc, antiferromagnetic in the lowest state that our search found in r²SCAN0, unlike the real metal).", "Magnetism: antiferromagnetic, with no net moment. Spins are opposed in 1/4 of the Y–Y pairs at 3.64 Å and in half at 5.14 Å. The spins form (001) layers 3.0 Å apart, two up and two down. The moments within atomic spheres, whose radii are about 0.4 of each atom's shortest bond and so grow with it, are Y ±0.41 μB. r²SCAN searched the magnetic orders from eight collinear starts, and its best with opposed spins was then relaxed in r²SCAN0, as were parallel spins. In r²SCAN0 it lies 1.8 meV per Y below them, give or take 20 on these k-meshes, which is too little to rank them. In r²SCAN itself, the best order with opposed spins lies 6.0 meV per Y above parallel spins.", "r²SCAN had relaxed the crystal to 33.74 Å³ per atom.", "Band gap (r²SCAN0): none, so it is a metal."]}, "run_times": {"this_calculation": ["r²SCAN single point, 11 runs: from 2 s (2 atoms, 1,008 k-points, light settings) to 84 s (4 atoms, 504 k-points, spin-polarised, light settings) on 4 vCPUs, summing to 3.9 min.", "r²SCAN single point, 3 runs (spin-polarised): from 15 s (4 atoms, 1,800 k-points) to 22 s (4 atoms, 576 k-points, light settings) on 16 vCPUs (AMD EPYC), summing to 53 s.", "r²SCAN relaxation (2 atoms, 1,764 k-points, spin-polarised, 4 steps): 30 s on 4 vCPUs (AMD EPYC).", "r²SCAN relaxation, 2 runs (spin-polarised): 16 s (2 atoms, 3,888 k-points, 3 steps) and 45 s (4 atoms, 1,944 k-points, 4 steps) on 16 vCPUs (Intel Xeon).", "r²SCAN0 single point, 2 runs (spin-polarised): 1.7 min (2 atoms, 968 k-points) and 3.0 min (4 atoms, 484 k-points) on 16 vCPUs (AMD EPYC).", "r²SCAN0 relaxation, 2 runs (spin-polarised): 2.4 min (2 atoms, 968 k-points, 3 steps) and 13 min (4 atoms, 484 k-points, 4 steps) on 16 vCPUs (AMD EPYC).", "Together these used 6.2 vCPU-hours."]}}